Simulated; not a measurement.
{"formula": "Zn4SeS3", "space_group": "P-43m", "property": "surface energy and band edges", "of": {"face": "(2 1 1)", "terminations": ["half a plane of Zn2S2, with Zn2SeS at 1.14 Å beneath it as cut", "half a plane of Zn2S2, with Zn2SeS at 1.09 Å beneath it as cut"]}, "method": {"name": "r²SCAN on a slab", "program": "dft"}, "notes": ["The cut leaves half of one plane on each side, and a face that ends in a whole plane can have very different values.", "The cut breaks 8.2 Zn–S (2.34 Å) and 2.7 Zn–Se (2.42 Å) bonds per nm², for the two new faces together.", "The slab's two sides differ, so its energy and stress are their means, and any pair of numbers is in the order of the terminations.", "The slab is bare and stoichiometric. A learned potential (PET-OMat) chose its cut.", "The remaining notes are on the crystal's structure and ground state.", "The gap in r²SCAN is typically 20 to 30% too narrow, by our tests."], "caution": "Some of these results are doubtful; see the notes after them.", "values": {"mean_surface_energy_J_per_m2": null, "ionisation_energy_eV": null, "electron_affinity_eV": null}, "structure": {"cell": {"a": 5.459}, "sites": [["Zn", "4e", 0.2563, 0.2563, 0.2563], ["Se", "1a", 0, 0, 0], ["S", "3c", 0, 0.5, 0.5]], "relaxed_in": "r²SCAN", "starting_structure": "an ordered model of a disordered alloy, made by putting other elements into a structure from the Materials Project or the Crystallography Open Database and relaxing it with the learned potential PET-OMat", "slab": {"atoms": 64, "thickness_A": 17.8, "surface_cell": {"a": 7.72, "b": 9.46, "gamma": 90.0}}}, "ground_state": {"method": "r²SCAN", "program": "dft", "energy_above_hull_meV_per_atom": 8, "magnetic_order": "none"}, "notes_on_the_results": {"notes": ["As cut, the slab has an electric field inside, from a polar cut or from charge that passes between its sides, and it wasn't relaxed. Another termination of this face needn't have one. Such a field tilts a slab's levels, and makes its energy depend on its thickness. So its figures are unreliable, and none is given as a value."], "on_the_method": {"known_error": "None applies, since it gives no value."}}, "run_times": {"this_property": ["The learned potential PET-OMat, first guess at the structure, which DFT may not use (8 atoms): 9 s on 4 vCPUs (AMD EPYC).", "The learned potential PET-OMat, screening and relaxations of candidate slabs, 4 runs (at most 128 atoms): from 38 s (1 face) to 2.2 min (9 faces) on 16 vCPUs, summing to 4.7 min.", "r²SCAN single point, 11 runs: from 11 s (32 atoms, 16 k-points, cell with vacuum) to 6.7 min (104 atoms, 28 k-points, cell with vacuum) on 16 vCPUs (AMD EPYC), summing to 23 min.", "r²SCAN single point, 9 runs: from 7 s (8 atoms, 80 k-points) to 87 s (8 atoms, 1,260 k-points) on 4 vCPUs (AMD EPYC), summing to 4.2 min.", "r²SCAN relaxation in a fixed cell, 4 runs (9 k-points, cell with vacuum, 4 steps): from 11 s (32 atoms) to 22 s (40 atoms) on 16 vCPUs (AMD EPYC), summing to 65 s.", "r²SCAN single point with band energies, 2 runs (cell with vacuum): 35 s (32 atoms, 16 k-points, bands at 24 k-points) and 37 s (40 atoms, 12 k-points, bands at 22 k-points) on 16 vCPUs (AMD EPYC).", "r²SCAN single point with band energies (8 atoms, 54 k-points, bands at 1 k-point): 7 s on 4 vCPUs (AMD EPYC).", "HSE06 single point with band energies (8 atoms, 54 k-points, bands at 1 k-point): 13 s on 16 vCPUs (AMD EPYC).", "HSE06 single point, 2 runs (24 atoms, cell with vacuum): 3.0 min (6 k-points) and 3.5 min (9 k-points) on 16 vCPUs (AMD EPYC).", "Together these used 10 vCPU-hours.", "These runs were for 5 cuts of its faces together."]}}